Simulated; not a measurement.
{"formula": "CsEuBi", "space_group": "P4/nmm", "property": "relaxed structure and formation energy", "method": {"name": "r²SCAN+rVV10", "program": "our DFT code"}, "notes": ["A learned potential took the relaxation's first steps, and DFT finished it. No distortion of lower symmetry was looked for, except any that an order of spins or orbitals brings, so the crystal may be unstable against one.", "The values with spin–orbit coupling rest on a further run, with no atom moved and the spins started along c. All the others leave it out. In our tests on six compounds, our DFT code and VASP differed by 0.01 eV per atom on average in the coupling's effect on the formation energy.", "The hull is built from a list of measured and predicted phases of these elements, in the same method. Most of those were relaxed by a learned potential and then loosely by DFT, which in a few left the potential's cell as it was.", "Without spin–orbit coupling, which lowers free atoms of Tl, Pb, Bi and Po, the cohesive energy is too high.", "Our list of phases has no other structure of this formula, so none was compared.", "r²SCAN can make the volume of a compound of divalent Eu 5% too small.", "Its two gaps alone don't show whether spin–orbit coupling has inverted the bands.", "With spin–orbit coupling a gap in r²SCAN+rVV10 is usually too narrow, unless the bands are inverted, so it needn't be nearer the real one than the gap without.", "r²SCAN+rVV10 can choose the wrong magnetic order, or give one to a crystal that really has none."], "caution": "Some of these results are doubtful; see the notes after them.", "structure": {"origin_choice": 2, "cell": {"a": 5.618, "c": 8.958}, "sites": [["Cs", "2c", 0.25, 0.25, 0.3667], ["Eu", "2a", 0.75, 0.25, 0], ["Bi", "2c", 0.25, 0.25, 0.8015]], "relaxed_in": "r²SCAN+rVV10", "before_relaxation": {"source": "a calculated one from the Alexandria database", "space_group": "P4/nmm", "origin_choice": 2, "cell": {"a": 5.686, "c": 9.147}, "sites": [["Cs", "2c", 0.25, 0.25, 0.3656], ["Eu", "2a", 0.75, 0.25, 0], ["Bi", "2c", 0.25, 0.25, 0.8025]]}}, "values": {"formation_energy_eV_per_atom": -0.862, "energy_above_hull_meV_per_atom": 0, "cohesive_energy_eV_per_atom": 2.77, "band_gap_eV": 0.37, "gap_is_direct": false, "least_direct_gap_eV": 0.45, "density_g_per_cm3": 5.8, "volume_Å3_per_atom": 47.12, "magnetic_order": "ferromagnetic", "kind_of_order_is_decided_in_this_method": false, "net_moment_μB_per_formula_unit": 7.0, "formation_energy_with_spin_orbit_eV_per_atom": -0.847, "band_gap_with_spin_orbit_eV": 0.17, "dimensions_of_bonding": 3, "is_polar": false, "nearest_neighbours_Å": {"Eu–Bi": 3.32, "Cs–Bi": 3.89}, "neighbours": {"Cs": "5 Bi (1 at 3.89 and 4 at 4.25 Å), 4 Eu at 4.32 Å and 4 Cs at 4.64 Å [1 more Bi at 5.06 Å]", "Eu": "4 Bi at 3.32 Å, 4 Eu at 3.97 Å and 4 Cs at 4.32 Å", "Bi": "4 Eu at 3.32 Å and 5 Cs (1 at 3.89 and 4 at 4.25 Å) [1 more Cs at 5.06 Å]"}, "lowest_mixture_of_other_formulas": [{"formula": "Cs3Bi", "space_group": "Fm-3m", "share_of_atoms": 0.444, "formation_energy_eV_per_atom": -0.538, "structure_is_from": "the Materials Project"}, {"formula": "Eu5Bi3", "space_group": "Pnma", "share_of_atoms": 0.296, "formation_energy_eV_per_atom": -1.081, "structure_is_by_analogy": true}, {"formula": "Eu4Bi3", "space_group": "I-43d", "share_of_atoms": 0.259, "formation_energy_eV_per_atom": -1.138, "structure_is_from": "the Materials Project"}], "energy_above_that_mixture_meV_per_atom": -7}, "notes_on_the_results": {"notes": ["Another state ties with parallel spins, which are shown by convention.", "The formation energy is relative to bcc Cs, distorted bcc Eu (antiferromagnetic in r²SCAN+rVV10) and rhombohedral Bi.", "The Eu₅Bi₃ in the mixture lies 10 meV per atom below a measured form, which is in space group P6_3/mcm (COD 4002407).", "The relaxed crystal is itself among the listed phases, one from OQMD.", "The magnetic order is undecided, since the lowest states are too close to rank with confidence.", "The band gap runs from the top of the valence bands at a point near k = (0.3, 0.3, 0.5) in the majority spin to the bottom of the conduction bands at Γ in the other. The least direct gap within one spin lies at Γ. r²SCAN puts europium's filled 4f states too high, so the real gap may be much wider than r²SCAN's. Here k is in the reciprocal axes of the conventional cell."], "on_the_method": {"known_error": "On compounds with a large volume per atom in our tests, it missed measured formation enthalpies by 0.06 eV per atom and volumes by 1.7% on average. Its competing phases and elements may have used any of our builds. Put on one zero, their energies agreed within 0.13 meV per atom in nine of ten, but about one magnetic run in fifty ended in another state."}}, "run_times": {"relaxation_and_ground_state": ["The learned potential PET-OMat, first guess at the structure, which DFT may not use (6 atoms): 13 s on 4 vCPUs (Intel Xeon).", "Our DFT code, r²SCAN+rVV10 single point, 9 runs (spin-polarised): from 19 s (6 atoms, 75 k-points, light settings) to 51 s (6 atoms, 256 k-points) on 4 vCPUs (Intel Xeon), summing to 4.0 min.", "Our DFT code, r²SCAN+rVV10 single point, 2 runs (12 atoms, 32 k-points, spin-polarised, light settings): 9 to 14 s each on 16 vCPUs (Intel Xeon).", "Our DFT code, r²SCAN+rVV10 relaxation, 5 runs (spin-polarised): from 9 s (6 atoms, 150 k-points, 2 steps) to 45 s (12 atoms, 128 k-points, 4 steps) on 16 vCPUs, summing to 99 s.", "Our DFT code, r²SCAN+rVV10 single point with band energies, 2 runs (6 atoms, 256 k-points, spin-polarised): 15 s (bands at 12 k-points) and 31 s (bands at 64 k-points) on 16 vCPUs (Intel Xeon).", "Our DFT code, r²SCAN+rVV10 single point with band energies (6 atoms, 75 k-points, bands at 13 k-points, spin-polarised): 23 s on 4 vCPUs (Intel Xeon).", "Our DFT code, r²SCAN+rVV10+SOC single point with band energies, 2 runs (6 atoms, 75 k-points): 18 s (with a search for the band edges over many further k-points) and 24 s (bands at 13 k-points) on 16 vCPUs.", "Together these used 74 vCPU-minutes."]}}